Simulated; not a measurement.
{"film": "Mo5Si3", "face": "Mo₅Si₃(110)", "precursor": "MoBr4", "co_reactants": ["SiH2I2"], "about": "A calculated cycle of thermal atomic layer deposition (ALD), in growth on one face of the film itself, so it says nothing of nucleation on another material. Its values are calculated, and use a measurement only where they say so. The precursor and the process may never have been tried, and volatility wasn't calculated. * marks an adsorbed species, (g) a gas and (s) a solid. Formulas show which atoms are joined, and no multiple bonds.", "caveat": "In rev-vdW-DF2's tests of this slab with Cl, CO and an adatom, a finer k-mesh than the energies' moved an energy of adsorption by up to 0.01 eV (0.7%), a wider cell (where the site was the same) by 0.010 eV (0.5%), and more held layers by 0.11 eV (5.8%), where the percentages are of those energies' mean size.", "series": ["Thermal ALD on Mo₅Si₃(110) with SiH2I2, in which the metal's precursor changes", "Thermal ALD on Mo₅Si₃(110) from MoBr4, in which the co-reactant changes", "Thermal ALD from MoBr4 and SiH2I2, in which the film or its face changes"], "conditions": "MoBr4 at 10 Pa for 2 s, then SiH2I2 at 100 Pa for 10 s, each followed by 5 s in vacuum.", "method": {"slab": "The slab was cut from the crystal at rev-vdW-DF2's lattice (a = 9.661, c = 4.905 Å), and is 6.8 Å thick, with its lowest 39% of atoms held and Si outermost. In rev-vdW-DF2 it had the lowest surface energy of 18 endings of 3 low-index faces that aren't polar, each in its smallest cell, at chemical potentials midway between those of the film's equilibria with its two neighbouring solids.", "dft": "Plane-wave PAW DFT in our DFT code. Each adsorbed fragment and each step was calculated alone on a slab about 11 to 14 Å wide. Learned potentials proposed poses and paths, and rev-vdW-DF2 gave the structures and the adsorbates' harmonic vibrations. r²SCAN+rVV10, optB88-vdW and RPBE are single points on those. optB88-vdW is close kin to rev-vdW-DF2, so their agreement shows little. RPBE has no dispersion, and can leave a molecule unbound on those structures, which acts as a false barrier to its landing, so its kinetics means little for bulky precursors.", "network": "The steps were listed by rule: the loss of each ligand, the scissions of small fragments, chosen transfers of H and of ligands, and the ways to volatile products. A step outside that list may be faster. A metal complex or silane that any of our cycles doses is taken only in the pose in which it lands, even where a step makes it on the face. Some have a form that is lower by 0.2 to about 2 eV, so such a step can be far too slow.", "rates": "Harmonic transition-state theory, on the adsorbates' own modes less a saddle's lowest, with those under 50 cm⁻¹ raised to that, and ideal gases with their full entropy. There's no tunnelling, and equivalent paths count once. Diffusion and a molecule's landing in its adsorbed state are assumed to have no barrier. An atom joins or leaves a solid, with no barrier, as a bare adatom. On a flat face a lone one usually lies well above the solid, so the last ligand may leave more easily at a real step or island. A metal atom can also do so with one of the face's O, as at a kink, and in a further run with one halogen. Either can give etching, which may or may not be real. Where DFT's layers of a compound film's own elements, or of Al or Zn, gather into islands, atoms also pass straight between those and the solids, which can speed etching as well as growth, though a step's values are a lone adatom's. Other atoms first have to leave theirs.", "simulation": "Our own mean-field rate equations, with 15 sites a nm² and nothing fitted to measurements, ran from the clean face for up to 100 cycles. Residues can go on building up for thousands, so even a growth that isn't marked as still changing may later fall, or stop. By-products never return, one with a metal, Si or B but no C or H leaves no faster than its vapour pressure in that functional allows (where it isn't also a reactant, and the calculated solids and 100 Pa of O2 can make it up; RPBE's is often many powers of ten above the others', and can give false etching), and the face keeps its structure. In a cycle, residues stay on top and block the face, and a solid that their chemical potentials favour is only noted. The precursor was also run by itself, on the steps that all its cycles on this face share, and once more with its metal's carbides, nitrides, oxides and phosphides free to grow and one atomic layer of the film within reach. Any carbon of its own can also become graphite, with no barrier, in a third such run, and in no other. In those three its own O, and its N except on a nitride, are crowded as its other fragments are. No other solid has a surface of its own, so the model can miss the growth of an oxide that ends a real window. The cycles ended sooner only where they repeated exactly, or were very slow to integrate. Any others are marked as still changing if their deposit varied by over 5% plus 0.005 atoms a nm² in the last 30, unless they swing. A swing's mean can depend on the time steps. The metal and each calculated compound of the film's two elements can grow, with no barrier to nucleation or to mixing, though a bare metal atom reaches a compound only through its pure solid, and one atomic layer of the earlier film can react in each cycle, or in the whole of a reactant's run by itself. Many windows rest on that depth. Si or B that nothing takes up stays adsorbed, so its dose limits itself by assumption. Bare foreign adatoms that are under 1e-20 a site name no solid, unless the face also holds islands of them, or bare carbon chains.", "crowding": "A fragment's binding weakens as in DFT's layers of it, or of one with the same two or more atoms other than H, and steeply beyond the densest, which a small cell can make too sharp for a large ligand. Any other, and NH3, is raised by the layer's spreading pressure times its van der Waals footprint, and if it's volatile by at most its binding. Any attraction in DFT's layers is left out, unless single atoms gather into islands. A gas with a calculated vapour pressure counts as volatile above 1e-4 Pa, a sharp switch that can itself start or stop the growth. Only this cycle's own layers lend their curves, so another cycle on this face may crowd the same fragment differently. A molecule that may lie on top of the layer takes almost no room, so one that evaporates slowly can pile up past a layer. A metal complex's saddle is raised as its reactants are, and any other by the mean of its two sides. There are no hydrogen bonds between unlike species, so NH3 and H2O are hindered too much. In 5678 of our rev-vdW-DF2 calculations of a fragment or a saddle in a layer of another, made after this rule was chosen, the mean rise was 0.52 eV, and 0.80 eV by this rule, whose mean error was 0.50 eV (77% of the rises' mean size). 40% of those layers were of O, CO, Cl or F, and 75% on pure metals. A full layer can jam, since a step's products need their whole size in it, which can give a false lack of growth. Growth can be very sensitive to those sizes: making one residue 7% smaller cut one cycle's a hundredfold, and giving fragments that differ only in H their own sizes, in place of one, moved some onsets by over 200 K, in several functionals alike. The model also assumes that H crowds only H, that bare metal atoms crowd only each other, that a co-reactant's own O, N, halogen, Si, B, Al or Zn species crowd only each other (but for O beside a halide or oxide precursor), and that all the rest crowd each other. In DFT's layers those groups do crowd each other. The assumption stands in for a real layer's defects and for reactions on top of it, so the groups' amounts can add up to more than a real face holds. One further run has a single group."}, "checks_against_measurements": ["This model missed our pass mark against published processes (70% of each outcome right, and temperatures within 50 K, better than guessing their median and 75% in order). So did an earlier version, whose cases guided its changes. It ran at its own doses, on flat faces, and is fitted to no case, but wasn't built blind to any. Growth counted, self-limited or not, at any temperature that the paper tried, unless one foreign solid stayed favoured. The figures are rev-vdW-DF2's. Its new cases are too few for a pass. Of 6 processes that grew the metal, it grew it in 3, but all of those are just old cases with one more dose. In 6 that grew an oxide or a nitride, it grew no metal, but nothing else either. For 7 precursors, its temperatures of decomposition were a mean 219 K from the published ones (42% of the absolute temperature; +162 K with its sign), or 120 K (23%; +40 K) if their carbon can become graphite, against 85 K for guessing their median. Many of the published ones are only upper bounds, and one is disputed. On the old cases, which are no test of the changes, it grew the metal in 19 of the 24 that did (RPBE in 4, and rev-vdW-DF2 in 2 if every adsorbate crowds every other), and wrongly in 3 of the 11 that didn't. It was off by 78 K (16%; +58 K) in 18 lowest reported temperatures of growth, against 47 K for guessing, and by 267 K (50%; +255 K) in 8 of decomposition, or 126 K (24%; +37 K) with graphite, against 86 K. Temperatures outside 50 to 650 °C count as those ends, and without graphite 9 of the 15 precursors didn't decompose below 650 °C. Most of the processes that grew the metal burn the ligands of Ru, Rh or Ir, and none confirms the model's growth from a chloride, or of a silicide or an aluminide.", "The model also missed our pass mark on published processes for Co, Cu, Ni, Pt, W and four nitrides, with no silicide or aluminide among them. They were listed beforehand, but the model was then changed after runs on closely related cycles, and a few weren't calculated. In rev-vdW-DF2 it grew the metal in 13 of 15 that did (7 if every adsorbate crowds every other, and 4 in RPBE), though two of those were only a Cu precursor's own decomposition. The count stayed at 13 until more of nitrogen's steps were added, which made it 14, but that came after these results had been seen, so the gain is no test. It grew the metal in just 2 of 12 more that had been set aside as poorer tests. It grew a conducting nitride in 2 of 10 that did, and only from 450 °C. Of 28 that gave an oxide, another nitride or nothing, it wrongly grew the conductor in 11 (4 with that crowding), and nothing in 14. With O₂ or O₃ as the only co-reactant, all 12 processes of Co, Cu, Ni and W really gave oxides, but it gave the metal in 7. It was off by a mean 122 K (23% of the absolute temperature; +89 K with its sign) in 11 lowest reported temperatures of growth, most of all on the nitrides, against 79 K for guessing their median. In 11 temperatures of decomposition, many only bounds and none on Cu or Ni, it was off by 264 K (51%; +264 K), or 135 K (26%; +84 K) with graphite, against 66 K. Those figures count as 650 °C the 2 that didn't grow below that, and the 7 that didn't decompose (1 with graphite).", "Against the tabulated enthalpies of 26 whole reactions of 12 precursors (halides, carbonyls and RuO₄), for each molecule of precursor, the mean absolute error was 1.57 eV (47% of the mean size) in rev-vdW-DF2, 1.59 (47%) in r²SCAN+rVV10, 1.94 (57%) in optB88-vdW and 1.76 (52%) in RPBE. Every one was too far uphill in every method, so the methods' spread doesn't show this error. VASP repeated three of them in all but RPBE, and was a further 0.05 to 0.36 eV uphill (2% to 13% of the error). In rev-vdW-DF2, 93 differences between them of over 0.3 eV (5.1 on average) were 15% off, and 95% had the right sign. So rev-vdW-DF2 missed our pass mark (0.5 eV and 15%). For 3 that burn two precursors' ligands, the mean absolute error was 5.53 eV (8.9% of the mean size) in rev-vdW-DF2, 4.46 (7.1%) in r²SCAN+rVV10, 5.67 (9.1%) in optB88-vdW and 4.88 (7.8%) in RPBE. So rev-vdW-DF2 missed our pass mark (the same).", "Against 15 barriers of small molecules on Ru, Rh, Ir and NiAl, derived from measurements (three are those of functionals that match molecular beams, one of them RPBE), the mean absolute error was 0.41 eV (46% of the mean size) in rev-vdW-DF2, 0.50 (55%) in r²SCAN+rVV10, 0.35 (39%) in optB88-vdW and 0.16 (18%) in RPBE. On average rev-vdW-DF2 put the 7 from the gas 0.56 eV (77%) too low, the 5 splittings on the surface 0.29 eV (31%) too low and the 3 recombinations 0.28 eV (22%) too high. In rev-vdW-DF2, 29 differences between them of over 0.2 eV (0.87 on average) were 58% off, and 86% had the right sign. So rev-vdW-DF2 missed our pass mark (0.2 eV and 25%, with differences under 50% off and 85% right in sign). RPBE met it. Trends between faces are barely tested. No measured case had a halogen, a precursor or a large ligand, or was on Mo or a silicide.", "Against 9 binding energies of H, O and small molecules on Ru, Rh and Ir, derived from measurements, the mean absolute error was 0.33 eV (29% of the mean size) in rev-vdW-DF2, 0.49 (43%) in r²SCAN+rVV10, 0.33 (29%) in optB88-vdW and 0.29 (25%) in RPBE. In rev-vdW-DF2, all of them were too strong. RPBE's error is mostly that of NH₃ and two alkanes, which it binds too weakly or not at all. In rev-vdW-DF2, 7 differences between them of over 0.2 eV (0.61 on average) were 25% off, and 100% had the right sign. So rev-vdW-DF2 missed our pass mark (0.2 eV and 25%, with differences under 50% off and 85% right in sign). Trends between faces are barely tested. No measured case had a halogen, a precursor or a large ligand, or was on Mo or a compound."], "this_network": {"fragments": 48, "steps": {"with a saddle": 55, "with no saddle on their lowest proposed path": 5, "with an estimated top": 5, "dropped, since a fragment of theirs falls apart by itself": 3}, "layers": 7}, "how_steps_are_given": "Each functional's list is the reaction energy and the barrier (electronic, in eV), and log10 of the rate constant per second at 200, 300 and 400 °C. All are for the bare face, and count from reactants that lie apart, so crowding changes them. A rate is the constant times each reactant's coverage, and a landing's is for one site at its dose's pressure. The bonds and the prefactor are rev-vdW-DF2's, and the prefactor goes with the electronic barrier at 300 °C. The lists of fastest steps rank only scissions, chosen transfers and desorption, and not additions or most other reverse steps, which may be faster.", "cycle": {"simulation": "rev-vdW-DF2's at 375 °C", "outcome": "self-limited growth, off the film's composition", "its last cycle's balance for each Mo atom, to two figures, without traces but with side reactions, which an endless supply of gas can make huge": "1.7 MoBr4(g) + 29000 SiH2I2(g) → MoSi2(s) + 0.69 MoBr3(g) + 2.3 SiI4(g) + 0.26 SiHI3(g) + 2.3 SiBr2(g) + 29000 SiI2(g) + 29000 H2(g) + 1.9 I2(g) + 0.061 HBr(g) + 0.074 I(g)", "doubt": "For its gases to leave at 375 °C, the model's crowding has to weaken their binding: I2's by at least 1.7 eV and MoBr3's by at least 2.7 eV. On a real face they may stay, or react in another way.", "route": "One closed route along that cycle's net flows, for one unit of MoSi2. Others run beside it, so its net reaction needn't be the balance.", "net": {"reaction": "MoBr4(g) + 8 SiH2I2(g) → MoSi2(s) + 4 SiI4(g) + 2 SiBr2(g) + 8 H2(g)", "electronic energy, and free energy at 200, 300 and 400 °C with each gas at 1 bar, in eV": {"rev-vdW-DF2": [-1.41, -3.69, -4.1, -4.52], "r²SCAN+rVV10": [-0.29, -2.57, -2.98, -3.4], "optB88-vdW": [-0.77, -3.05, -3.46, -3.88], "RPBE": [-0.1, -2.38, -2.79, -3.21]}, "agreement": "The functionals agree on the sign at 300 °C, where they differ by up to 1.31 eV, or 39% of its mean size.", "by_other_methods": {"about": "Enthalpy at 298 K, partly from measurement. The gases and the solid's free atoms are in each method, in Gaussians, with rev-vdW-DF2's vibrations. The atoms condense by their elements' measured enthalpies of sublimation (CRC Handbook, 2000), and a compound forms from its elements in rev-vdW-DF2. It has no spin–orbit coupling, whose lowering of a heavy atom would put deposition further downhill. No rate or simulation uses it. Against the tabulated enthalpies of 12 reductions of gaseous halides and oxides by H₂, the mean absolute error was 0.46 eV (20% of the mean size) in ωB97M-V, 0.55 (23%) in ωB97M(2) and 0.35 (15%) in CCSD(T). So ωB97M-V missed our pass mark (0.5 eV and 15%). On the 26 reactions by which the slabs' methods were checked, the mean absolute error was 0.72 eV (21% of the mean size) in ωB97M-V, 0.85 (25%) in ωB97M(2) and 0.32 (9.4%) in CCSD(T). On the 3 that burn ligands, the mean absolute error was 1.68 eV (2.7% of the mean size) in ωB97M-V, 1.68 (2.7%) in ωB97M(2) and 0.32 (2.1%) in CCSD(T) (on the 1 that gave a value). No scored case had Rh or Ir.", "enthalpy_at_25_°C_eV": {"CCSD(T)": -2.06, "ωB97M-V": -1.98, "ωB97M(2)": -1.66}}}, "doses": [{"dose": "MoBr4", "sum": "MoBr4(g) + 4 Si* → MoSi2(s) + 2 SiBr2(g)", "steps": [{"step": "MoBr4(g) → MoBr4*", "rev-vdW-DF2": [-3.17, 0.0, 3.6, 3.6, 3.5], "r²SCAN+rVV10": [-3.04, 0.0, 3.6, 3.6, 3.5], "optB88-vdW": [-3.13, 0.0, 3.6, 3.6, 3.5], "RPBE": [-1.44, 0.0, 3.6, 3.6, 3.5]}, {"step": "MoBr4* → MoBr3* + Br*, with no saddle by assumption", "note": "Many starts of MoBr4* fell apart as they relaxed on the learned potential PET-MAD, so the simulation lets it split and rejoin with no saddle, beside any path that has one. DFT didn't test that.", "reaction_energy_eV": {"rev-vdW-DF2": -2.21, "r²SCAN+rVV10": -2.31, "optB88-vdW": -2.1, "RPBE": -1.96}}, {"step": "MoBr3* → MoBr2* + Br*", "rev-vdW-DF2": [-0.35, 0.46, 7.3, 8.1, 8.7], "r²SCAN+rVV10": [-0.41, 0.45, 7.4, 8.2, 8.8], "optB88-vdW": [-0.33, 0.49, 7.0, 7.9, 8.6], "RPBE": [-0.2, 0.5, 6.9, 7.8, 8.5], "bonds_at_the_saddle": "Mo–Br 4.01 Å", "log10_prefactor": 12.2}, {"step": "MoBr2* → MoBr* + Br*", "rev-vdW-DF2": [0.49, 1.37, -1.7, 0.8, 2.6], "r²SCAN+rVV10": [0.52, 1.46, -2.7, 0.0, 1.9], "optB88-vdW": [0.46, 1.36, -1.6, 0.9, 2.7], "RPBE": [0.39, 1.13, 0.9, 3.0, 4.5], "bonds_at_the_saddle": "Mo–Br 3.88 Å", "log10_prefactor": 12.9}, {"step": "MoBr* → Mo* + Br*", "rev-vdW-DF2": [0.52, 1.34, -1.3, 1.1, 2.9], "r²SCAN+rVV10": [0.58, 1.43, -2.3, 0.3, 2.2], "optB88-vdW": [0.5, 1.32, -1.1, 1.3, 3.1], "RPBE": [0.45, 1.15, 0.7, 2.8, 4.3], "bonds_at_the_saddle": "Mo–Br 3.49 Å", "log10_prefactor": 12.9}, {"step": "Br* + Si* → SiBr*", "times": "2", "rev-vdW-DF2": [0.26, 1.01, 2.1, 3.9, 5.3], "r²SCAN+rVV10": [0.26, 1.18, 0.2, 2.4, 4.0], "optB88-vdW": [0.2, 0.95, 2.7, 4.5, 5.7], "RPBE": [0.1, 1.1, 1.1, 3.1, 4.6], "bonds_at_the_saddle": "Si–Br 2.64 Å", "log10_prefactor": 12.8}, {"step": "SiBr* + Br* → SiBr2*", "times": "2", "rev-vdW-DF2": [0.48, 1.05, 1.7, 3.6, 5.0], "r²SCAN+rVV10": [0.52, 1.16, 0.5, 2.6, 4.1], "optB88-vdW": [0.44, 1.04, 1.8, 3.7, 5.1], "RPBE": [0.39, 1.02, 2.0, 3.9, 5.2], "bonds_at_the_saddle": "Br–Si 2.74 Å", "log10_prefactor": 12.9}, {"step": "SiBr2* → SiBr2(g)", "times": "2", "rev-vdW-DF2": [2.64, 2.64, -10.1, -5.4, -2.1], "r²SCAN+rVV10": [2.96, 2.96, -13.5, -8.2, -4.5], "optB88-vdW": [2.63, 2.63, -10.0, -5.3, -2.0], "RPBE": [1.8, 1.8, -1.2, 2.0, 4.2], "log10_prefactor": 17.8}, {"step": "Mo* → Mo(s)", "reaction_energy_eV": {"rev-vdW-DF2": -1.62, "r²SCAN+rVV10": -1.6, "optB88-vdW": -1.6, "RPBE": -1.41}}, {"step": "1/2 Mo(s) + Si* → 1/2 MoSi2(s)", "times": "2", "reaction_energy_eV": {"rev-vdW-DF2": -0.9, "r²SCAN+rVV10": -0.98, "optB88-vdW": -0.83, "RPBE": -0.88}}]}, {"dose": "SiH2I2", "sum": "8 SiH2I2(g) → 4 SiI4(g) + 8 H2(g) + 4 Si*", "steps": [{"step": "SiH2I2(g) → SiH2I2*", "times": "8", "rev-vdW-DF2": [-2.07, 0.0, 4.7, 4.6, 4.6], "r²SCAN+rVV10": [-2.1, 0.0, 4.7, 4.6, 4.6], "optB88-vdW": [-1.99, 0.0, 4.7, 4.6, 4.6], "RPBE": [-0.53, 0.0, 4.7, 4.3, 3.8]}, {"step": "SiH2I2* → SiHI2* + H*, with no saddle by assumption", "times": "8", "note": "Many starts of SiH2I2* fell apart as they relaxed on the learned potential PET-MAD, so the simulation lets it split and rejoin with no saddle, beside any path that has one. DFT didn't test that.", "reaction_energy_eV": {"rev-vdW-DF2": -0.4, "r²SCAN+rVV10": -0.47, "optB88-vdW": -0.44, "RPBE": -0.8}}, {"step": "SiHI2* → SiI2* + H*", "times": "4", "rev-vdW-DF2": [-0.18, 0.65, 6.6, 7.8, 8.6], "r²SCAN+rVV10": [-0.18, 0.69, 6.2, 7.5, 8.4], "optB88-vdW": [-0.18, 0.65, 6.7, 7.9, 8.7], "RPBE": [-0.16, 0.68, 6.3, 7.6, 8.4], "bonds_at_the_saddle": "Si–H 2.77 Å", "log10_prefactor": 13.6}, {"step": "SiHI2* → SiHI* + I*", "times": "4", "rev-vdW-DF2": [-0.58, 0.44, 7.9, 8.7, 9.3], "r²SCAN+rVV10": [-0.57, 0.49, 7.4, 8.3, 8.9], "optB88-vdW": [-0.58, 0.47, 7.5, 8.4, 9.0], "RPBE": [-0.46, 0.48, 7.5, 8.4, 9.0], "bonds_at_the_saddle": "Si–I 2.80 Å", "log10_prefactor": 12.6}, {"step": "SiHI* → SiI* + H*", "times": "4", "rev-vdW-DF2": [-0.25, 0.56, 7.1, 8.1, 8.7], "r²SCAN+rVV10": [-0.31, 0.44, 8.3, 9.1, 9.6], "optB88-vdW": [-0.2, 0.63, 6.3, 7.4, 8.2], "RPBE": [-0.29, 0.33, 9.5, 10.1, 10.5], "bonds_at_the_saddle": "Si–H 1.86 Å", "log10_prefactor": 13.0}, {"step": "SiI* → Si* + I*", "times": "4", "rev-vdW-DF2": [-0.4, 0.46, 7.7, 8.6, 9.2], "r²SCAN+rVV10": [-0.39, 0.61, 6.1, 7.3, 8.1], "optB88-vdW": [-0.33, 0.43, 8.1, 8.9, 9.4], "RPBE": [-0.23, 0.66, 5.6, 6.8, 7.7], "bonds_at_the_saddle": "Si–I 4.07 Å", "log10_prefactor": 12.6}, {"step": "SiI2* + I* → SiI3*", "times": "4", "rev-vdW-DF2": [0.9, 0.94, 2.9, 4.6, 5.9], "r²SCAN+rVV10": [1.15, 1.23, -0.2, 2.1, 3.7], "optB88-vdW": [0.99, 1.05, 1.7, 3.7, 5.0], "RPBE": [1.3, 1.36, -1.6, 0.9, 2.7], "bonds_at_the_saddle": "Si–I 2.98 Å", "log10_prefactor": 12.9}, {"step": "SiI3* + I* → SiI4*, with no saddle by assumption", "times": "4", "note": "Many starts of SiI4* fell apart as they relaxed on the learned potential PET-MAD, so the simulation lets it split and rejoin with no saddle, beside any path that has one. DFT didn't test that.", "reaction_energy_eV": {"rev-vdW-DF2": 0.57, "r²SCAN+rVV10": 0.5, "optB88-vdW": 0.55, "RPBE": 0.38}}, {"step": "SiI4* → SiI4(g)", "times": "4", "rev-vdW-DF2": [2.72, 2.72, -10.9, -6.0, -2.6], "r²SCAN+rVV10": [2.64, 2.64, -10.1, -5.3, -2.1], "optB88-vdW": [2.67, 2.67, -10.4, -5.6, -2.3], "RPBE": [0.74, 0.74, 10.2, 11.4, 12.2], "log10_prefactor": 17.9}, {"step": "2 H* → H2*", "times": "8", "note": "Its top is the highest of several saddles.", "rev-vdW-DF2": [1.01, 1.18, 2.1, 4.3, 6.0], "r²SCAN+rVV10": [1.17, 1.29, 0.9, 3.4, 5.2], "optB88-vdW": [0.96, 1.14, 2.5, 4.7, 6.3], "RPBE": [0.86, 1.11, 2.8, 5.0, 6.5], "bonds_at_the_saddle": "H–H 0.76 Å", "log10_prefactor": 14.8}, {"step": "H2* → H2(g)", "times": "8", "rev-vdW-DF2": [0.06, 0.06, 11.4, 11.4, 11.3], "r²SCAN+rVV10": [0.05, 0.05, 11.5, 11.4, 11.4], "optB88-vdW": [0.07, 0.07, 11.3, 11.2, 11.2], "RPBE": [-0.01, 0.0, 12.2, 12.0, 11.8], "log10_prefactor": 11.9}]}]}, "competing_reactions": {"fastest_steps_of_each_reactant_and_ligand": {"MoBr4*": [{"step": "MoBr4* + Si* → MoBr3* + SiBr*", "note": "Its top isn't a converged saddle, but is held where a learned potential's was.", "rev-vdW-DF2": [-1.95, 0.0, 13.0, 13.1, 13.1], "r²SCAN+rVV10": [-2.05, 0.0, 13.0, 13.1, 13.1], "optB88-vdW": [-1.9, 0.0, 13.0, 13.1, 13.1], "RPBE": [-1.86, 0.0, 13.0, 13.1, 13.1], "log10_prefactor": 13.1}, {"step": "MoBr4* → MoBr3* + Br*, with no saddle by assumption", "values": "as above"}, {"step": "MoBr4* → MoBr3* + Br*", "note": "Its lowest proposed path had no saddle. Any further barrier is the height of a pose on that path over the lowest one.", "rev-vdW-DF2": [-2.21, 0.36, 9.0, 9.8, 10.3], "r²SCAN+rVV10": [-2.31, 0.28, 9.9, 10.5, 10.9], "optB88-vdW": [-2.1, 0.41, 8.5, 9.3, 9.9], "RPBE": [-1.96, 0.69, 5.6, 6.9, 7.9], "log10_prefactor": 12.9}, {"step": "MoBr4* → MoBr4(g)", "rev-vdW-DF2": [3.17, 3.17, -14.7, -9.0, -5.0], "r²SCAN+rVV10": [3.04, 3.04, -13.2, -7.8, -4.0], "optB88-vdW": [3.13, 3.13, -14.2, -8.6, -4.7], "RPBE": [1.44, 1.44, 3.8, 6.2, 7.9], "log10_prefactor": 18.9}], "SiH2I2*": [{"step": "SiH2I2* → SiHI2* + H*, with no saddle by assumption", "values": "as above"}, {"step": "SiH2I2* → SiH2I* + I*", "rev-vdW-DF2": [-0.87, 0.44, 8.2, 9.1, 9.6], "r²SCAN+rVV10": [-0.95, 0.45, 8.2, 9.0, 9.6], "optB88-vdW": [-0.92, 0.46, 8.0, 8.9, 9.5], "RPBE": [-1.18, 0.43, 8.4, 9.2, 9.7], "bonds_at_the_saddle": "Si–I 3.46 Å", "log10_prefactor": 13.0}, {"step": "SiH2I2* → SiHI2* + H*", "note": "In DFT further bonds parted beyond its top.", "rev-vdW-DF2": [-0.4, 0.85, 5.2, 6.6, 7.6], "r²SCAN+rVV10": [-0.47, 0.97, 3.9, 5.6, 6.7], "optB88-vdW": [-0.44, 0.89, 4.7, 6.2, 7.3], "RPBE": [-0.8, 0.88, 4.9, 6.3, 7.4], "bonds_at_the_saddle": "Si–H 1.99 Å", "log10_prefactor": 14.1}, {"step": "SiH2I2* → SiH2I2(g)", "rev-vdW-DF2": [2.07, 2.07, -3.8, -0.1, 2.4], "r²SCAN+rVV10": [2.1, 2.1, -4.2, -0.4, 2.2], "optB88-vdW": [1.99, 1.99, -2.9, 0.6, 3.0], "RPBE": [0.53, 0.53, 12.6, 13.1, 13.1], "log10_prefactor": 18.1}]}, "the_precursor_alone": {"about": "One dose and purge of the precursor on the clean face at 400 °C, in rev-vdW-DF2's simulation.", "gases_given_off_less_taken_up_per_nm2": {"MoBr4(g)": -3.5, "MoBr3(g)": 0.56, "SiBr2(g)": 0.36, "Br2(g)": 0.0088}, "left_on_each_nm2": {"MoBr3*": 3.0, "SiBr2*": 1.3, "Br*": 0.079}, "doubt": "For its gases to leave at 400 °C, the model's crowding has to weaken their binding: MoBr3's by at least 2.6 eV. On a real face they may stay, or react in another way.", "one_of_its_routes": "3/8 Mo5Si3(s) + MoBr4(g) → 5/8 Mo3Si(s) + MoBr3* + 1/2 SiBr2*", "steps": [{"step": "MoBr4(g) → MoBr4*", "values": "as above"}, {"step": "MoBr4* → MoBr3* + Br*, with no saddle by assumption", "values": "as above"}, {"step": "3/4 Mo5Si3(s) → 5/4 Mo3Si(s) + Si*", "times": "1/2", "reaction_energy_eV": {"rev-vdW-DF2": 0.93, "r²SCAN+rVV10": 1.01, "optB88-vdW": 0.9, "RPBE": 0.94}}, {"step": "Br* + Si* → SiBr*", "times": "1/2", "values": "as above"}, {"step": "SiBr* + Br* → SiBr2*", "times": "1/2", "values": "as above"}]}, "by_thermodynamics": {"about": "Each reactant's most favourable overall reaction by itself or with the film, whatever its rate, among the calculated solids and this network's gases, by rev-vdW-DF2's free energy at 300 °C.", "MoBr4": {"reaction": "Mo5Si3(s) + MoBr4(g) → 2 Mo3Si(s) + SiBr4(g)", "electronic energy, and free energy at 200, 300 and 400 °C with each gas at 1 bar, in eV": {"rev-vdW-DF2": [-1.4, -1.19, -1.15, -1.11], "r²SCAN+rVV10": [-1.17, -0.96, -0.91, -0.87], "optB88-vdW": [-1.31, -1.1, -1.06, -1.01], "RPBE": [-1.0, -0.79, -0.75, -0.7]}, "agreement": "The functionals agree on the sign at 300 °C, where they differ by up to 0.40 eV, or 41% of its mean size."}, "SiH2I2": {"reaction": "1/14 Mo5Si3(s) + SiH2I2(g) → 5/14 MoSi2(s) + 1/2 SiI4(g) + H2(g)", "electronic energy, and free energy at 200, 300 and 400 °C with each gas at 1 bar, in eV": {"rev-vdW-DF2": [-0.38, -0.55, -0.57, -0.6], "r²SCAN+rVV10": [-0.36, -0.52, -0.55, -0.58], "optB88-vdW": [-0.28, -0.44, -0.47, -0.5], "RPBE": [-0.21, -0.38, -0.4, -0.43]}, "agreement": "The functionals agree on the sign at 300 °C, where they differ by up to 0.17 eV, or 34% of its mean size."}}, "decomposition_in_the_gas": {"method": "Single points in Gaussian bases in our DFT code, on PBE0-D3(BJ) structures, for the single steps that a search with the learned potential OrbMol-v2 found likeliest. Saddles have transition-state theory's rates, and bonds that break without one a ceiling, from rejoining at every collision. The rates are for 10 Pa of the vapour in 100 Pa of N2, and are forward ones alone, so less is lost where the products rejoin. Surfaces, chains and routes of several steps aren't counted, and can be far faster. Against 5 measured rates of silanes' and aluminium alkyls' eliminations at high pressure, the rates were off by a mean factor of 18.1 in ωB97M-V, 19.8 in PBE0-D3(BJ) and 86.0 in r²SCAN-D4. As free-energy barriers, in ωB97M-V, 8 differences between them of over 0.2 eV (0.68 on average) were 29% off, and 100% had the right sign. So ωB97M-V missed our pass mark (tenfold, with differences under 50% off and 85% right in sign). No transition metal's rate was checked, nor the slowing at low pressure. These rates aren't in the simulation.", "MoBr4": {"fastest_at_400_°C": "MoBr4 → MoBr3 + Br", "log10 of a ceiling on the calculated channels' forward rate per second at 200, 300 and 400 °C": {"ωB97M-V": [-12.1, -7.7, -4.7], "PBE0-D3(BJ)": [-14.4, -9.6, -6.3], "r²SCAN-D4": [-16.7, -11.4, -7.8], "ωB97M(2)": [-14.8, -9.8, -6.5], "CCSD(T)": [-13.7, -9.0, -5.8]}}, "SiH2I2": {"fastest_at_400_°C": "SiH2I2 → SiHI + HI", "log10 of the calculated channels' forward rate per second at 200, 300 and 400 °C": {"ωB97M-V": [-13.2, -8.7, -5.7], "PBE0-D3(BJ)": [-14.2, -9.5, -6.2], "r²SCAN-D4": [-14.1, -9.3, -6.1], "ωB97M(2)": [-13.8, -9.3, -6.1], "CCSD(T)": [-13.5, -9.0, -5.8]}}}}, "simulated_growth": {"about": "Simulated every 25 °C. Growth is the metal's atoms a nm² in the last cycle, and counts from 0.15. It's unlimited, as in chemical vapour deposition, if it's over 30 or if a dose of the precursor by itself still deposits over a quarter as much after 200 to 1,900 s of it, on the shared steps, which lack any traps or routes that this cycle's add. That deposit may then still be changing, by tenfold or more. What one reactant deposits otherwise is named at about that share, and etching is a net loss of the metal. Such rates assume an endless supply of gas. Self-limited growth needn't be saturated, since the cycle may clear the residues that stop a reactant by itself. A window is where growth is self-limited, the metal's share of the deposit is within 9 at.% of the film's, the precursor doesn't go on depositing with its residues, and no foreign solid is named. One is named only if it's favoured at the end of every dose (in unlimited growth, of the precursor's), among the elements and the incomplete set of compounds, nearly all binary, that were calculated. The face also has to hold over one atom a nm² of each of its foreign elements, even if only in whole ligands, so a solid may be favoured within a window too. Of several, the one that gains most for each of its atoms is named, though another may be more stable. All four functionals put every checked deposition from a halide, a carbonyl or RuO4 too far uphill, by about half of its enthalpy's mean size, so a lack of growth, or etching, may be false even where they agree.", "doubt": "Any metal from the precursor by itself grows at this compound face's rates, though it would soon cover the face, so such growth may be false. MoBr3 leaves as fast as its vapour pressure in the model allows at 350 to 450 °C in rev-vdW-DF2; 400 to 500 °C in r²SCAN+rVV10; 375 to 475 °C in optB88-vdW. That rate is an upper bound, and the pressure can be several powers of ten off, so any etching, onset or end of growth there is unsure.", "rev-vdW-DF2": {"outcomes": {"50 to 325 °C": "no growth of Mo5Si3", "350 to 475 °C": "self-limited growth, off the film's composition", "500 to 650 °C": "self-limited growth, off the film's composition; a dose converts or removes nearly all of the main solid within reach, so the amounts may depend on that assumed depth"}, "°C": [100, 150, 200, 250, 300, 350, 400], "Mo in a cycle": [0, 0, 0, 0, 0, 0.34, 2.0], "Si in a cycle": [0, 0, 0, 0, 0.0056, 0.68, 4.0], "Mo from the precursor alone": [0, 0, 0, 0, 0, 0, 0], "at_325_°C_where_the_cycles_give_no_growth": {"left_on_each_nm2": {"Si*": 14, "MoBr3*": 2.4, "MoBr2*": 0.64}, "most_limiting_step": "SiBr* + Br* → SiBr2*, in the dose and purge of SiH2I2. Its barrier on the bare face is 1.05 eV. Made ten times faster both ways, it raises the growth a few cycles later from 0.064 to 0.26, the most of 19 tried that pile up no residue. Over the last 20 of 200 more cycles the mean growth is 0.26 with that haste, and 0.064 without."}}, "r²SCAN+rVV10": {"outcomes": {"50 to 375 °C": "no growth of Mo5Si3", "400 to 500 °C": "self-limited growth, off the film's composition", "525 to 650 °C": "self-limited growth, off the film's composition; a dose converts or removes nearly all of the main solid within reach, so the amounts may depend on that assumed depth"}, "°C": [100, 150, 200, 250, 300, 350, 400], "Mo in a cycle": [0, 0, 0, 0, 0, 0.0071, 0.32], "Si in a cycle": [0, 0, 0, 0, 0, 0.014, 0.64], "Mo from the precursor alone": [0, 0, 0, 0, 0, 0, 0], "still_changing_in_the_last_cycle": "75 °C", "at_375_°C_where_the_cycles_give_no_growth": {"left_on_each_nm2": {"Si*": 14, "MoBr3*": 1.7, "MoBr2*": 1.3}, "most_limiting_step": "MoBr* → Mo* + Br*, in the dose and purge of MoBr4. Its barrier on the bare face is 1.43 eV. Made ten times faster both ways, it raises the growth a few cycles later from 0.099 to 0.29, the most of 16 tried that pile up no residue. Over the last 20 of 200 more cycles the mean growth is 0.29 with that haste, and 0.099 without. It makes a bare adatom, which real growth may not need."}}, "optB88-vdW": {"outcomes": {"50 to 300 °C": "no growth of Mo5Si3", "325 to 450 °C": "self-limited growth, off the film's composition", "475 to 650 °C": "self-limited growth, off the film's composition; a dose converts or removes nearly all of the main solid within reach, so the amounts may depend on that assumed depth"}, "°C": [100, 150, 200, 250, 300, 350, 400], "Mo in a cycle": [0, 0, 0, 0, 0.084, 0.68, 3.7], "Si in a cycle": [0, 0, 0, 0, 0.17, 1.4, 7.5], "Mo from the precursor alone": [0, 0, 0, 0, 0, 0, 0], "at_300_°C_where_the_cycles_give_no_growth": {"left_on_each_nm2": {"Si*": 14, "MoBr3*": 2.2, "MoBr2*": 0.83}, "most_limiting_step": "MoBr* → Mo* + Br*, in the dose and purge of MoBr4. Its barrier on the bare face is 1.32 eV. Made ten times faster both ways, it raises the growth a few cycles later from 0.084 to 0.18, the most of 22 tried that pile up no residue. Over the last 20 of 200 more cycles the mean growth is 0.18 with that haste, and 0.084 without. It makes a bare adatom, which real growth may not need."}}, "RPBE": {"outcomes": {"50 to 250 °C": "no growth of Mo5Si3", "275 to 375 °C": "self-limited growth, off the film's composition", "400 to 525 °C": "self-limited growth, off the film's composition; a dose converts or removes nearly all of the main solid within reach, so the amounts may depend on that assumed depth", "550 to 650 °C": "etching; a dose converts or removes nearly all of the main solid within reach, so the amounts may depend on that assumed depth"}, "°C": [100, 150, 200, 250, 300, 350, 400], "Mo in a cycle": [0, 0, 0, 0.061, 1.2, 2.8, 1.9], "Si in a cycle": [0.042, 0, 0, 0.12, 2.3, 5.6, 3.7], "Mo from the precursor alone": [0, 0, 0, 0, 0, 0.0055, 0], "at_250_°C_where_the_cycles_give_no_growth": {"left_on_each_nm2": {"I*": 2.9, "MoBr3*": 1.9, "MoBr2*": 1.1, "Si*": 0.14}, "most_limiting_step": "2 I* → I2(g), in the dose and purge of SiH2I2. Its barrier on the bare face is 2.94 eV. Made ten times faster both ways, it raises the growth a few cycles later from 0.061 to 0.21, the most of 19 tried that pile up no residue. Over the last 20 of 200 more cycles the mean growth is 0.21 with that haste, and 0.061 without."}}, "rev-vdW-DF2, if every adsorbate crowds every other": {"50 to 125 °C": "no growth of Mo5Si3, with solid MoBr2 favoured", "150 to 350 °C": "no growth of Mo5Si3", "375 to 600 °C": "self-limited growth, off the film's composition", "625 °C": "self-limited growth, off the film's composition; a dose converts or removes nearly all of the main solid within reach, so the amounts may depend on that assumed depth", "650 °C": "unlimited growth, off the film's composition; a dose converts or removes nearly all of the main solid within reach, so the amounts may depend on that assumed depth"}, "rev-vdW-DF2, if a metal atom can join or leave the film with one halogen, as at a kink": {"50 to 225 °C": "no growth of Mo5Si3", "250 to 400 °C": "self-limited growth, off the film's composition", "425 to 475 °C": "self-limited growth, off the film's composition; a dose converts or removes nearly all of the main solid within reach, so the amounts may depend on that assumed depth", "500 to 625 °C": "unlimited growth, off the film's composition; a dose converts or removes nearly all of the main solid within reach, so the amounts may depend on that assumed depth", "650 °C": "unlimited growth, off the film's composition"}}, "one_simulated_cycle": {"about": "Cycle 8 of rev-vdW-DF2's simulation at 375 °C, on each nm². Only the largest amounts are given.", "doses": [{"dose": "MoBr4", "gases_given_off_less_taken_up": {"MoBr4(g)": -1.1, "SiBr2(g)": 0.84, "MoBr3(g)": 0.44}, "left_after_its_purge": {"Si*": 12, "MoBr3*": 1.9, "MoBr2*": 1.1}, "change_in_solids": {"MoSi2(s)": 0.47}}, {"dose": "SiH2I2", "gases_given_off_less_taken_up": {"SiH2I2(g)": -18000, "H2(g)": 18000, "SiI2(g)": 18000, "SiI4(g)": 1.5, "I2(g)": 1.2, "SiBr2(g)": 0.63, "SiHI3(g)": 0.16}, "left_after_its_purge": {"Si*": 14, "MoBr2*": 2.1, "MoBr3*": 0.71, "Br*": 0.23}, "change_in_solids": {"MoSi2(s)": 0.16}}]}, "simulated_window_up_to_400_°C": {"rev-vdW-DF2": "none", "r²SCAN+rVV10": "none", "optB88-vdW": "none", "RPBE": "none", "agreement": "No functional has one.", "rev-vdW-DF2, if every adsorbate crowds every other": "none", "rev-vdW-DF2, if a metal atom can join or leave the film with one halogen, as at a kink": "none", "self-limited growth, without the window's other conditions": {"rev-vdW-DF2": "350 to 400 °C", "r²SCAN+rVV10": "400 °C", "optB88-vdW": "325 to 400 °C", "RPBE": "275 to 400 °C"}}}